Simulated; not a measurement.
{"property": "migration barrier, by several methods", "host": "Si3N4", "host_structure": "β-phase", "defect": "interstitial Na", "charge": 1, "unpaired_electrons": 0, "definition": "The highest point of the lowest path that was found on which the guest can travel without end in at least one direction, counted from the defect's lowest form (a form is a relaxed local minimum), at a fixed charge and spin. As for diffusion in equilibrium, the path needn't pass through that form, though a guest that starts there has to get out of it first. The guest may take a host atom's site while that atom stays beside it (within 3.3 Å for the lowest form, unless the path has a lower one, and about 4.3 Å on the way, or 0.3 Å more in the larger cell). It leaves out the energy to form the defect, and any trapping at others. That path is r²SCAN's, for travel along [0 0 1]. Only this charge was tried. It needn't be the stable one at a given Fermi level.", "in_every_method": "The structures are r²SCAN's, in fixed supercells on the host's r²SCAN lattice, and the other methods' values are at those. A method shares the doubts of those that it builds on. There is no zero-point, thermal or spin–orbit term, and the two functionals have no added dispersion term. The values are for supercells with no spin polarisation, and a state with opposite moments on two parts of the defect can be lower. A charged cell has a uniform background, and no correction, which would nearly cancel in a barrier.", "check_against_measurements": "Only the two functionals were set against measurements of anything like this defect. The search can miss a lower form or path, which no later method would mend, and a measured barrier can include trapping or be along a harder direction.", "methods": [{"method": "r²SCAN", "program": "dft", "how": "Plane-wave PAW DFT, on the host's r²SCAN lattice, with the supercell fixed and all atoms free. Forms were relaxed from many starts and joined by climbing-image elastic bands, in r²SCAN at 420 eV, in 126 sites with one mean-value k-point. The search then went on from its low forms and hops in 280 sites with the Γ point. In all it took 48 relaxations and 10 bands in r²SCAN. r²SCAN's barrier is from single points on the deciding structures, at 520 eV with one mean-value k-point. Those runs were made earlier, and aren't among the times below.", "known_error": "It missed 10 loosely measured barriers of interstitials, most in nitrides, by 0.43 eV on average (at worst 1.15 too low).", "barrier_eV": 0.01}, {"method": "HSE06", "program": "dft", "how": "r²SCAN's value, plus the change from r²SCAN to HSE06 in self-consistent single points, in 126 sites at 520 eV with one mean-value k-point.", "known_error": "With its own structures it did about as well as r²SCAN on those.", "barrier_eV": 0.01}, {"method": "RPA+ on r²SCAN's orbitals", "program": "dft", "how": "r²SCAN's value, plus the change from r²SCAN to exact exchange with random-phase correlation and a local short-range correction, evaluated once on r²SCAN's orbitals. That is for the whole cell of 126 sites at 500 eV, without the cores' correlation, at the one k-point (½, ½, 0).", "known_error": "It wasn't checked on this sort of defect, and was no nearer than r²SCAN to other guests' measured barriers. Another k-point moved its change by up to 0.24 eV in a test with a small gap, and by 0.03 or less in four others.", "doubts": ["Some of these results are doubtful; see the notes after them."], "barrier_eV": 0.01, "each_run_with_its_scf": ["24.9 minutes on 32 vCPUs, with 25 GiB", "25.4 minutes on 32 vCPUs, with 25 GiB"], "notes_on_the_results": {"doubts": ["In this method r²SCAN's two structures are level within 0.03 eV, so they probably aren't its own minimum and saddle, and its own barrier may be higher."]}}, {"method": "RPA+ on HSE06's orbitals", "program": "dft", "how": "HSE06's value, plus the change from HSE06 to exact exchange with random-phase correlation and a local short-range correction, evaluated once on HSE06's orbitals. That is for the whole cell of 126 sites at 500 eV, without the cores' correlation, at the one k-point (½, ½, 0).", "known_error": "It wasn't checked on this sort of defect, and was no nearer than r²SCAN to other guests' measured barriers. Other k-points moved its change by up to 0.05 eV in five hops in Si and Ge.", "doubts": ["Some of these results are doubtful; see the notes after them."], "barrier_eV": 0.01, "each_run_with_its_scf": ["30.7 minutes on 32 vCPUs, with 32 GiB", "29.0 minutes on 32 vCPUs, with 32 GiB"], "notes_on_the_results": {"doubts": ["In this method r²SCAN's two structures are level within 0.03 eV, so they probably aren't its own minimum and saddle, and its own barrier may be higher."]}}, {"method": "CCSD(T) embedded in RPA+", "program": "dft", "how": "The value in RPA+ on HSE06's orbitals, plus the change when coupled cluster with singles, doubles and perturbative triples replaces it for 56 electrons on and around 1 Na and 6 N, in the same cell and at the same k-point. It keeps about 8 to 11 virtual natural orbitals for each occupied one, with an MP2 correction for more. The rest of the crystal stays in RPA+.", "known_error": "It wasn't checked on this sort of defect, and was no nearer than r²SCAN to other guests' measured barriers. A larger region or more virtual orbitals moved it by up to 0.03 eV in five simple closed-shell hops.", "doubts": ["Some of these results are doubtful; see the notes after them."], "barrier_eV": 0.01, "each_run_with_its_scf_and_rpa": ["59.4 minutes on 32 vCPUs, with 39 GiB", "63.4 minutes on 32 vCPUs, with 39 GiB"], "notes_on_the_results": {"doubts": ["In this method r²SCAN's two structures are level within 0.03 eV, so they probably aren't its own minimum and saddle, and its own barrier may be higher."]}}], "warnings_in_those_runs": {"correlation_precision": "With these settings, the correlated method runs partly below double precision."}, "structures": {"about": "r²SCAN's places in the smaller cell, in Å, of the atoms near the change, at the minimum and then at the saddle, where like atoms are paired by nearness. The saddle needn't lie beside the minimum, so the arrows needn't show a single hop, and an atom's periodic image may be nearer to the guest than the place that is shown. A star marks CCSD(T)'s region.", "unit_cell_ang": [[7.605, 0.0, 0.0], [-3.803, 6.587, 0.0], [0.0, 0.0, 2.906]], "supercell_ang": [[0.0, 0.0, 8.717], [0.0, 13.173, 0.0], [-11.408, -6.587, 0.0]], "atoms": ["Na* 0.00 0.00 0.00 → 0.00 0.00 -0.66", "N* 1.35 1.95 -0.66 → 1.36 1.97 -0.67", "N* 1.02 -2.15 -0.66 → 1.03 -2.17 -0.67", "N* -2.37 0.19 -0.66 → -2.39 0.19 -0.67", "N* -1.01 2.14 0.77 → -1.01 2.14 0.77", "N* 2.36 -0.20 0.77 → 2.36 -0.20 0.77", "N* -1.35 -1.95 0.77 → -1.35 -1.94 0.77", "Si -0.22 2.73 -0.68 → -0.22 2.74 -0.67", "Si -2.25 -1.56 -0.68 → -2.26 -1.56 -0.67", "Si 2.47 -1.17 -0.68 → 2.48 -1.18 -0.67", "N -1.01 2.17 -2.12 → -1.01 2.14 -2.11", "N -1.37 -1.96 -2.12 → -1.36 -1.94 -2.11", "N 2.38 -0.21 -2.12 → 2.36 -0.20 -2.11", "Si 2.25 1.55 0.79 → 2.23 1.54 0.79", "Si 0.22 -2.72 0.79 → 0.22 -2.70 0.79", "Si -2.47 1.17 0.79 → -2.45 1.16 0.79", "Si 2.21 1.53 -2.13 → 2.23 1.54 -2.13", "Si 0.21 -2.68 -2.13 → 0.22 -2.70 -2.13", "Si -2.43 1.16 -2.13 → -2.45 1.16 -2.13", "N 1.37 1.96 2.23 → 1.38 1.97 2.23", "N 1.01 -2.17 2.23 → 1.02 -2.18 2.23", "N -2.39 0.21 2.23 → -2.39 0.21 2.23"]}, "run_times": ["r²SCAN single point, in the DFT code, 2 runs (127 atoms): 12 s each on 16 vCPUs (AMD EPYC).", "HSE06 single point, in the DFT code, 2 runs (127 atoms): 59 s each on 16 vCPUs (AMD EPYC).", "RPA+ single point on r²SCAN's orbitals, in the DFT code, 2 runs (127 atoms): 1,495 to 1,525 s each on 32 vCPUs (AMD EPYC).", "RPA+ single point on HSE06's orbitals, in the DFT code, 2 runs (127 atoms): 1,741 to 1,843 s each on 32 vCPUs (AMD EPYC).", "CCSD(T) within RPA+ single point on HSE06's orbitals, in the DFT code, 2 runs (127 atoms): 3,564 to 3,804 s each on 32 vCPUs (AMD EPYC)."]}